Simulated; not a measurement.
{"formula": "NaBaBO3", "space_group": "C2/m", "property": "spin–orbit splittings at the band edges", "method": {"name": "r²SCAN with spin–orbit coupling", "program": "dft", "known_error": "In our tests on 11 semiconductors with no atom heavier than tellurium, r²SCAN's split-off energies were typically 5% under the measured ones (in Carrier and Wei, arXiv:cond-mat/0403409), while its gaps are usually too narrow, and its spin splittings have had only one test against measurement (Sakano et al., arXiv:1205.3005)."}, "notes": ["The bands, and so the gap, were made self-consistent with spin–orbit coupling, with no atom moved.", "The crystal has an inversion, which with time reversal keeps every level twofold, so no band's spins are split.", "The remaining notes are on the crystal's structure and ground state.", "The gap in r²SCAN is typically 20 to 30% too narrow, by our tests."], "structure": {"cell": {"a": 9.569, "b": 5.561, "c": 6.155, "beta": 99.03}, "sites": [["Na", "2a", 0, 0, 0], ["Na", "2c", 0, 0, 0.5], ["Ba", "4i", 0.3336, 0, 0.2571], ["B", "4i", 0.332, 0, 0.7485], ["O", "4i", 0.2016, 0, 0.8198], ["O", "8j", 0.1024, 0.2857, 0.2896]], "relaxed_in": "r²SCAN", "starting_structure": "a measured one from the Crystallography Open Database"}, "values": {"r²SCAN_gap_without_the_coupling_eV": 4.47, "r²SCAN_gap_with_the_coupling_eV": 4.48, "valence_top_at": "Γ", "conduction_bottom_at": "Γ", "valence_spin_splitting_meV": 0, "valence_spin_splitting_coefficient_α_eV_Å": 0, "conduction_spin_splitting_meV": 0, "conduction_spin_splitting_coefficient_α_eV_Å": 0}, "ground_state": {"method": "r²SCAN", "program": "dft", "energy_above_hull_meV_per_atom": 0, "magnetic_order": "none"}, "notes_on_the_results": {"notes": ["Without the coupling, neither edge is a threefold level that lies clear of the other bands, so no split-off energy is given."]}, "run_times": {"this_property": ["r²SCAN+SOC single point with band energies (12 atoms, 48 k-points, with a search for the band edges over many further k-points): 8 s on 16 vCPUs (AMD EPYC)."]}}